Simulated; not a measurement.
{"material": "amorphous SiO₂/largely crystalline HfO₂ with an oxide layer of 50% Pb and 50% Ti", "family": "dipole layers between amorphous silica and largely crystalline hafnia", "design": {"dopant": "Ti", "codopant": "Pb", "share": 50}, "added_cations_1e14_per_cm2": {"Pb": 3.63, "Ti": 3.63}, "method": "Learned potentials made this structure. NEP89 quenched the two films, and PET-MAD relaxed them, and then, with every mass set to 25 u, melted the middle of the stack at 5000 K, held it at 3200 K for 4.5 ps, cooled it to 1400 K in 9 ps and then to 100 K, and relaxed it. r²SCAN at 500 eV (PAW, Γ point, dipole correction) then relaxed it for up to 12 steps, towards 0.12 eV/Å. Atoms tagged 0 stayed where the potentials put them, and those tagged 2 moved as one body. The undoped stacks' and crystalline oxides' values were calculated beforehand in the DFT code, with the same PAW files. A threshold shift is the vacuum step of a blank, which is the same stack with a layer of HfO₂, less this stack's.", "check_against_measurements": "This method missed its check: for six elements, differences between mean shifts were 0.32 V off, where 0.25 was allowed and predicting no change gives 0.44. That supports a large change's direction, and not its size. The other quantities are unchecked. No measured shift was compared for Pb. Measured with Ti alone, in other stacks: about +0.25 V for 1 nm of its oxide (Maeng et al., Applied Physics Letters 96, 082905, 2010).", "limits": "There is no silicon channel, gate metal or fixed charge, and the layer was put at the interface by hand. The potentials have no explicit long-range electrostatics. PET-MAD's energies favour large dipoles more than r²SCAN's do, so it probably exaggerates differences between layers. The slab's free faces can set its gap. The melt's height is fixed by an assumed volume for each oxide, which the added thickness mostly repeats.", "note": "This is one small glass. Its step scatters from glass to glass by 0.6 to 1.2 V, depending on the layer, so only the mean of many is a prediction. A state's shares are as the DFT code divides it among the atoms, and another division would give other shares.", "zero_of_the_shifts": "The blank only adds HfO₂ to HfO₂, which should shift nothing, yet its vacuum step lies 0.26 ± 0.05 V from that of the stack with no layer, for an unknown cause. So the zero of these shifts is unsure by about that much, and those from the blank were mostly more negative than the measured ones.", "threshold_shift_of_all_cells_V": {"mean": -0.456, "standard_error": 0.061, "cells": 127, "mean_from_the_stack_with_no_layer": -0.196}, "r2SCAN": {"vacuum_step_hafnia_less_silica_eV": -1.109, "slab_gap_eV": 3.533, "highest_filled_state_shares": {"O": 0.77, "Si": 0.01, "Hf": 0.03, "Pb": 0.18, "Ti": 0.01}, "lowest_empty_state_shares": {"O": 0.21, "Si": 0.0, "Hf": 0.06, "Pb": 0.0, "Ti": 0.73}, "threshold_shift_V": -0.786, "largest_force_left_eV_per_angstrom": 0.103, "dopants": {"Pb": {"effective_coordination_number": 3.51, "oxygen_bond_angstrom": 2.385, "share_of_its_oxygens_on_Si": 0.64, "share_of_its_oxygens_on_Hf": 0.43}, "Ti": {"effective_coordination_number": 4.2, "oxygen_bond_angstrom": 1.868, "share_of_its_oxygens_on_Si": 0.42, "share_of_its_oxygens_on_Hf": 0.68}}, "Si_O_Si_bridges": 40, "oxygens_on_one_Si": 16, "O_O_bonds": 0}, "structure_from_the_learned_potentials": {"cell_angstrom": [10.5, 10.5, 29.0], "elements": "O O O O Si Si O Si Si Si Si O O Si O O O O Si O O O Si O O O Si Si O Si Si Si Si O O O O Si O O O Si O Si O O O O Si O O O O O O Si Si O Si O O O O O Si O O O O Si O O Hf O O O O O O O O O O O O O O Hf O Hf O Hf O O Hf O O O O O Hf Hf O Hf O O O O O Hf O Hf Hf Hf O Hf O Hf O Hf O O O O O O Hf Hf Hf O Hf O O O Hf Hf Hf O O O O Hf Hf O Pb O O O Ti O Ti O O O O Pb O O Pb Pb Ti O O Ti", "tags": "11100110101111110100100100100100010101110111101110000011010011101010010111211112112221122211221212112121222222211222121212121112221211212112111211111111111111111111", "positions_angstrom": [[1.454, 3.134, 10.877], [8.999, 5.686, 14.964], [10.119, 9.884, 13.706], [1.158, 9.436, 7.168], [10.282, 9.322, 7.975], [6.076, 5.471, 12.346], [5.285, 8.506, 14.679], [3.871, 9.848, 6.483], [0.32, 0.64, 14.563], [7.702, 5.45, 6.434], [3.551, 0.309, 9.334], [1.246, 5.642, 16.53], [1.934, 5.536, 11.122], [7.694, 6.617, 14.806], [8.44, 8.032, 14.383], [9.718, 3.481, 12.143], [6.388, 6.367, 6.235], [10.452, 1.028, 11.148], [8.786, 3.986, 8.827], [4.925, 8.612, 6.313], [10.289, 4.508, 9.354], [4.45, 1.598, 8.804], [5.206, 7.167, 6.996], [9.645, 1.312, 15.446], [5.641, 7.363, 8.561], [8.546, 9.056, 5.395], [4.186, 9.71, 14.884], [4.771, 2.083, 7.291], [7.656, 3.997, 5.7], [1.353, 4.54, 9.95], [1.164, 9.407, 5.557], [3.706, 4.853, 7.891], [9.131, 0.048, 5.798], [4.704, 5.074, 9.185], [3.899, 6.18, 6.955], [3.416, 9.787, 13.423], [9.299, 10.493, 7.427], [8.172, 3.262, 11.688], [10.414, 9.471, 9.547], [4.466, 5.141, 12.386], [9.624, 7.906, 7.514], [0.87, 10.388, 10.466], [1.465, 0.089, 15.547], [6.961, 1.298, 13.362], [3.957, 6.262, 16.012], [0.422, 7.996, 5.149], [4.177, 10.102, 10.638], [6.32, 6.237, 10.93], [5.12, 6.536, 9.861], [3.931, 3.467, 7.059], [6.352, 2.299, 7.159], [4.395, 0.877, 6.248], [0.125, 0.099, 5.091], [2.744, 9.601, 5.298], [6.628, 6.271, 13.623], [0.421, 2.382, 11.928], [9.46, 7.758, 5.879], [8.113, 9.157, 11.912], [7.792, 2.586, 6.505], [8.871, 6.288, 5.658], [7.948, 1.703, 12.095], [7.993, 3.416, 10.094], [6.995, 4.123, 12.35], [8.246, 1.367, 5.516], [8.592, 9.328, 13.41], [8.867, 2.793, 7.716], [2.005, 0.7, 9.631], [2.251, 5.004, 8.59], [7.91, 5.144, 8.04], [2.885, 5.675, 12.476], [3.472, 9.816, 8.071], [2.828, 7.234, 12.905], [1.668, 9.497, 17.353], [3.072, 6.051, 20.218], [1.443, 9.552, 23.906], [8.343, 7.734, 18.455], [2.69, 7.811, 18.358], [0.265, 9.129, 19.398], [8.24, 5.978, 20.284], [6.685, 6.054, 23.909], [0.974, 0.855, 18.435], [6.749, 9.794, 16.621], [1.757, 7.801, 22.089], [9.501, 9.557, 23.856], [9.497, 6.061, 23.864], [1.848, 2.973, 16.295], [2.952, 2.517, 20.215], [5.538, 0.804, 23.477], [4.288, 4.311, 21.896], [8.13, 6.057, 22.387], [1.608, 9.327, 11.43], [4.23, 7.943, 19.741], [4.288, 0.804, 21.891], [7.013, 4.306, 22.093], [7.03, 6.068, 18.464], [7.012, 0.805, 22.093], [5.608, 6.131, 19.975], [4.244, 6.064, 23.854], [3.223, 4.409, 18.147], [8.545, 4.746, 18.047], [5.542, 4.305, 23.481], [7.19, 9.391, 18.464], [7.012, 7.806, 22.095], [4.565, 4.401, 19.798], [1.761, 0.804, 22.089], [9.54, 0.805, 21.903], [9.499, 2.555, 23.858], [6.686, 9.556, 23.909], [1.758, 4.308, 22.083], [2.876, 9.553, 22.373], [4.244, 9.556, 23.846], [9.761, 0.589, 19.647], [7.758, 0.905, 16.08], [0.295, 0.803, 23.484], [9.539, 4.308, 21.904], [5.537, 7.805, 23.481], [0.737, 3.968, 18.807], [0.296, 4.304, 23.484], [8.605, 0.381, 18.053], [0.293, 7.802, 23.487], [3.205, 9.647, 20.26], [1.442, 6.05, 23.907], [8.422, 9.565, 20.288], [1.442, 2.557, 23.9], [0.37, 8.313, 16.736], [5.575, 2.632, 19.963], [9.529, 4.405, 19.753], [2.878, 6.055, 22.376], [8.128, 9.556, 22.385], [4.245, 2.556, 23.845], [2.073, 2.55, 18.217], [6.686, 2.555, 23.905], [7.031, 2.266, 14.606], [4.679, 0.705, 15.172], [8.13, 2.555, 22.383], [1.814, 5.967, 18.484], [2.877, 2.557, 22.371], [3.49, 9.067, 16.257], [9.009, 2.474, 20.092], [9.54, 7.802, 21.903], [3.968, 1.652, 17.932], [2.839, 4.596, 15.639], [4.494, 0.994, 19.849], [4.287, 7.804, 21.893], [3.815, 1.861, 13.551], [4.553, 3.505, 15.578], [7.613, 10.46, 14.092], [5.755, 4.499, 18.031], [3.246, 8.729, 11.858], [6.836, 6.668, 16.202], [5.238, 2.93, 17.141], [2.287, 4.81, 13.727], [5.666, 0.899, 12.505], [6.82, 2.213, 17.199], [0.204, 6.335, 19.632], [0.46, 7.233, 14.829], [5.594, 7.783, 18.114], [4.025, 7.434, 10.628], [9.777, 3.965, 16.209], [6.753, 10.376, 10.65], [5.046, 7.593, 16.24], [5.646, 9.818, 19.646], [0.883, 1.775, 13.404], [9.627, 7.854, 19.874]]}, "structure_after_r2SCAN": {"cell_angstrom": [10.5, 10.5, 29.0], "elements": "O O O O Si Si O Si Si Si Si O O Si O O O O Si O O O Si O O O Si Si O Si Si Si Si O O O O Si O O O Si O Si O O O O Si O O O O O O Si Si O Si O O O O O Si O O O O Si O O Hf O O O O O O O O O O O O O O Hf O Hf O Hf O O Hf O O O O O Hf Hf O Hf O O O O O Hf O Hf Hf Hf O Hf O Hf O Hf O O O O O O Hf Hf Hf O Hf O O O Hf Hf Hf O O O O Hf Hf O Pb O O O Ti O Ti O O O O Pb O O Pb Pb Ti O O Ti", "tags": "11100110101111110100100100100100010101110111101110000011010011101010010111211112112221122211221212112121222222211222121212121112221211212112111211111111111111111111", "positions_angstrom": [[1.443, 3.193, 10.863], [8.811, 5.901, 14.832], [9.853, 10.053, 13.585], [1.158, 9.436, 7.168], [10.282, 9.322, 7.975], [5.972, 5.523, 12.299], [5.094, 8.632, 14.519], [3.871, 9.848, 6.483], [0.064, 0.781, 14.466], [7.702, 5.45, 6.434], [3.528, 0.326, 9.317], [0.986, 5.838, 16.34], [1.846, 5.63, 11.066], [7.48, 6.803, 14.718], [8.174, 8.231, 14.296], [9.674, 3.606, 12.056], [6.388, 6.367, 6.235], [10.402, 1.126, 11.045], [8.786, 3.986, 8.827], [4.925, 8.612, 6.313], [10.273, 4.519, 9.328], [4.45, 1.598, 8.804], [5.206, 7.167, 6.996], [9.36, 1.441, 15.319], [5.641, 7.363, 8.561], [8.546, 9.056, 5.395], [4.052, 9.88, 14.753], [4.771, 2.083, 7.291], [7.656, 3.997, 5.7], [1.329, 4.582, 9.923], [1.164, 9.407, 5.557], [3.706, 4.853, 7.891], [9.131, 0.048, 5.798], [4.691, 5.082, 9.183], [3.899, 6.18, 6.955], [3.281, 9.951, 13.305], [9.299, 10.493, 7.427], [8.123, 3.361, 11.654], [10.392, 9.496, 9.541], [4.367, 5.16, 12.308], [9.624, 7.906, 7.514], [0.833, 10.457, 10.429], [1.204, 0.23, 15.451], [6.778, 1.528, 13.234], [3.722, 6.413, 15.859], [0.422, 7.996, 5.149], [4.167, 10.116, 10.609], [6.264, 6.291, 10.907], [5.065, 6.564, 9.845], [3.931, 3.467, 7.059], [6.352, 2.299, 7.159], [4.395, 0.877, 6.248], [0.125, 0.099, 5.091], [2.744, 9.601, 5.298], [6.421, 6.373, 13.572], [0.347, 2.47, 11.86], [9.46, 7.758, 5.879], [7.876, 9.292, 11.799], [7.792, 2.586, 6.505], [8.871, 6.288, 5.658], [7.921, 1.81, 12.08], [7.934, 3.452, 10.062], [6.954, 4.225, 12.319], [8.246, 1.367, 5.516], [8.324, 9.505, 13.301], [8.867, 2.793, 7.716], [1.987, 0.745, 9.591], [2.251, 5.004, 8.59], [7.91, 5.144, 8.04], [2.806, 5.758, 12.406], [3.472, 9.816, 8.071], [2.782, 7.31, 12.873], [1.412, 9.687, 17.227], [2.715, 6.251, 20.021], [1.081, 9.782, 23.704], [8.044, 7.959, 18.269], [2.414, 7.987, 18.167], [-0.06, 9.357, 19.236], [7.893, 6.188, 20.092], [6.324, 6.284, 23.706], [0.597, 1.068, 18.278], [6.479, 9.924, 16.443], [1.396, 8.032, 21.887], [9.139, 9.787, 23.654], [9.136, 6.291, 23.661], [1.465, 3.163, 16.134], [2.573, 2.722, 20.035], [5.176, 1.034, 23.275], [3.926, 4.542, 21.694], [7.768, 6.288, 22.184], [1.555, 9.402, 11.406], [3.921, 8.158, 19.545], [3.926, 1.035, 21.689], [6.652, 4.536, 21.891], [6.725, 6.274, 18.292], [6.651, 1.036, 21.89], [5.26, 6.379, 19.82], [3.882, 6.294, 23.652], [2.892, 4.593, 17.956], [8.23, 4.954, 17.855], [5.18, 4.536, 23.278], [6.856, 9.583, 18.302], [6.65, 8.036, 21.893], [4.208, 4.676, 19.604], [1.399, 1.034, 21.887], [9.178, 1.036, 21.7], [9.138, 2.786, 23.655], [6.325, 9.786, 23.706], [1.397, 4.538, 21.881], [2.514, 9.784, 22.17], [3.883, 9.787, 23.644], [9.403, 0.819, 19.464], [7.442, 1.066, 15.935], [-0.066, 1.034, 23.282], [9.177, 4.538, 21.702], [5.176, 8.035, 23.279], [0.405, 4.194, 18.629], [-0.066, 4.535, 23.282], [8.26, 0.589, 17.882], [-0.069, 8.033, 23.285], [2.816, 9.869, 20.031], [1.08, 6.281, 23.705], [8.069, 9.79, 20.097], [1.081, 2.788, 23.698], [0.152, 8.464, 16.617], [5.132, 2.833, 19.523], [9.195, 4.624, 19.559], [2.517, 6.286, 22.173], [7.766, 9.786, 22.183], [3.883, 2.787, 23.643], [1.706, 2.73, 18.046], [6.325, 2.786, 23.702], [6.853, 2.491, 14.484], [4.624, 0.85, 15.009], [7.768, 2.786, 22.181], [1.461, 6.172, 18.296], [2.515, 2.787, 22.168], [3.311, 9.267, 16.109], [8.642, 2.702, 19.903], [9.179, 8.033, 21.7], [3.521, 1.71, 17.731], [2.596, 4.73, 15.561], [4.058, 1.147, 19.635], [3.926, 8.034, 21.691], [3.669, 2.09, 13.48], [4.241, 3.564, 15.579], [7.305, 10.627, 13.948], [5.438, 4.754, 17.874], [3.196, 8.793, 11.82], [6.611, 6.844, 16.102], [4.938, 3.064, 17.184], [2.154, 4.89, 13.622], [5.51, 1.3, 12.292], [6.512, 2.369, 17.079], [-0.14, 6.559, 19.43], [0.25, 7.408, 14.68], [5.31, 7.982, 17.956], [3.942, 7.448, 10.581], [9.451, 4.106, 16.024], [6.643, 10.586, 10.514], [4.794, 7.755, 16.087], [5.27, 10.015, 19.456], [0.718, 1.874, 13.346], [9.3, 8.085, 19.688]]}, "run_times": ["melt and quench of 2 cells with the learned potential PET-MAD, 64 runs (164 atoms): 3,334 to 6,077 s each on 4 vCPUs (AMD EPYC).", "r²SCAN relaxation, 127 runs (164 atoms): 115 to 1,108 s each on 16 vCPUs (AMD EPYC, Intel Xeon).", "HSE06 single point, 4 runs (164 atoms): 477 to 693 s each on 16 vCPUs (AMD EPYC)."]}